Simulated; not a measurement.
{"material": "amorphous Zr₆₇Sc₂₁Hf₁₂ oxynitride with 49% N", "family": "amorphous high-κ oxides", "design": {"base": "Zr", "second": "Hf", "second_percent": 12, "third": "Sc", "third_percent": 21, "fourth": null, "fourth_percent": 0, "nitrogen": 49}, "nominal_atomic_percent": {"Hf": 4.76, "N": 29.57, "O": 30.78, "Sc": 8.33, "Zr": 26.57}, "method": "One cell of this glass, which learned potentials quenched from the melt and DFT then relaxed. One cell's values scatter about the glass's. Springs kept the hot anions from pairing. So fast a quench leaves more disorder than a real glass has, and the composition may really crystallise or unmix. VASP then calculated the cells in r²SCAN+rVV10 at one k-point, without spin. A cell counts as relaxed if no force is over 0.15 eV/Å. A learned potential proposes how the ions follow a strain or a field, and directions in which it slides are pinned. That can leave one cell's modulus a fifth too high. The moduli are Voigt's averages, an upper bound. Neighbours are counted within 1.32 times the cation's usual distance to its three nearest anions, and their means are over the cations. The mean bond length averages each kind of bond's median. The formation energy is from the elements' crystals and molecules, whose runs had their own cutoff and k-meshes, with no correction. The electrons' responses are plain r²SCAN's. The spectrum is of independent electrons on a finer mesh, with the empty bands raised by HSE06's shift. Tauc's line is fitted where α is 30,000 to 200,000 per cm, and no gap is given where it ends well below the cells' lowest transitions. The index is at 633 nm, from ε∞ in a finite field, with that spectrum's dispersion.", "check_against_measurements": {"summary": "Against measurements on dense films and bulk glasses of oxides and oxynitrides, this method's mean error, and its root-mean-square error in a change, were: density 1% low and 5% (45 cases); Young's modulus 18% low and 21% (29 cases); index 1% high and 3% (34 cases); dielectric constant κ 3% low and 37% (76 cases); Tauc gap 13% low and 23% (31 cases, and 1 with no value). Over amorphous materials of all sorts, they were 1% high and 2% for 50 bond lengths, and 1% high and 13% for 53 coordination numbers. No formation energy or thermal conductivity was compared.", "properties": {"density": {"bar": "met", "least_change_taken_as_resolved": "12%"}, "Young's modulus": {"bar": "missed, with an error in a change of 21% (23% among films), against a bar of 11% and 64% for predicting no change", "least_change_taken_as_resolved": "26%"}, "refractive index": {"bar": "missed, with an error in a change of 4.1% among films, against a bar of 3.5% and 19% for predicting no change", "least_change_taken_as_resolved": "7%"}, "dielectric constant κ": {"bar": "missed, with an error in a change of 37% (45% among films), against a bar of 15% and 90% for predicting no change", "least_change_taken_as_resolved": "57%"}, "Tauc gap": {"bar": "missed, with an error in a change of 23%, against a bar of 9% and 39% for predicting no change", "least_change_taken_as_resolved": "26%"}, "mean bond length": {"bar": "missed, with an error in a change of 2.7% among films, against a bar of 2% and 22% for predicting no change", "least_change_taken_as_resolved": "4%"}, "mean coordination number": {"bar": "missed, with an error in a change of 13% (15% among films), against a bar of 10% and 69% for predicting no change", "least_change_taken_as_resolved": "17%"}}}, "known_limit": "In the comparison with measurements, five of nine films with much La or Zr had a calculated κ of 1.6 to 1.8 times the measured one, though two of LaLuO₃ had a third too little. So a rise in κ that comes from adding either may not be real.", "atoms_in_the_cell": {"Hf": 4, "N": 29, "O": 30, "Sc": 9, "Zr": 26}, "density_g_per_cm3": 5.6, "youngs_modulus_gpa": 157.633, "mean_coordination": 5.692, "mean_bond_length_angstrom": 2.143, "formation_energy_ev_per_atom": -2.679, "bulk_modulus_gpa": 133.352, "shear_modulus_gpa": 60.489, "failures": [], "structure_from_the_learned_potential": {"cubic_cell_side_angstrom": 10.886, "positions_angstrom": {"Hf": [[8.176, 1.109, 3.992], [6.972, 9.156, 2.872], [1.241, 6.545, 8.667], [1.94, 10.797, 3.743]], "N": [[1.514, 5.015, 9.99], [9.248, 3.994, 10.614], [5.135, 8.673, 6.963], [0.821, 7.626, 10.386], [4.968, 2.896, 8.415], [0.141, 10.64, 8.051], [9.108, 9.794, 0.036], [1.039, 10.393, 10.735], [10.302, 5.647, 8.034], [2.841, 8.784, 5.146], [1.35, 7.02, 2.478], [6.778, 4.838, 1.946], [9.428, 2.523, 5.1], [3.604, 0.709, 4.784], [6.708, 6.385, 9.903], [4.299, 4.099, 0.049], [4.381, 1.552, 1.616], [2.904, 10.747, 7.72], [9.288, 6.73, 0.497], [9.534, 4.781, 2.877], [0.969, 3.938, 1.555], [3.673, 5.992, 4.839], [4.481, 0.357, 9.957], [0.53, 10.73, 5.236], [2.356, 2.828, 7.317], [0.897, 4.32, 4.839], [8.586, 10.602, 5.531], [4.751, 3.221, 5.574], [8.724, 7.9, 8.802]], "O": [[0.278, 8.118, 7.629], [9.398, 5.521, 5.554], [2.739, 8.018, 8.11], [6.742, 7.588, 1.496], [1.501, 1.626, 2.804], [10.316, 2.537, 7.914], [7.245, 2.19, 10.811], [0.404, 9.858, 2.529], [3.748, 3.638, 3.234], [8.524, 7.962, 3.475], [2.582, 5.468, 7.39], [6.224, 0.103, 3.811], [6.66, 5.119, 5.202], [5.308, 8.482, 3.803], [6.407, 9.98, 1.09], [8.293, 0.696, 8.076], [10.291, 1.561, 10.399], [2.233, 2.415, 10.269], [5.216, 5.857, 7.51], [4.414, 6.299, 2.279], [6.938, 2.701, 3.591], [7.681, 8.097, 6.448], [3.684, 8.767, 10.77], [6.355, 9.228, 9.089], [8.696, 10.459, 2.777], [3.103, 9.566, 2.407], [5.753, 0.362, 6.553], [7.843, 3.911, 8.039], [9.394, 1.94, 2.302], [10.715, 7.812, 5.155]], "Sc": [[0.01, 6.099, 4.09], [1.766, 8.815, 0.916], [8.286, 4.208, 4.475], [3.782, 7.124, 6.607], [6.516, 7.387, 7.991], [0.376, 3.363, 10.559], [8.291, 6.428, 2.189], [10.457, 4.083, 6.63], [9.962, 9.392, 4.121]], "Zr": [[7.557, 8.483, 10.621], [0.396, 6.047, 0.88], [3.998, 1.613, 6.952], [1.507, 9.516, 6.708], [4.183, 9.459, 8.832], [10.21, 0.139, 1.099], [3.184, 7.524, 3.438], [5.546, 5.77, 0.628], [10.025, 0.857, 6.546], [10.45, 9.095, 9.487], [5.252, 2.185, 10.398], [4.917, 1.843, 3.697], [3.043, 3.996, 8.981], [5.171, 5.024, 3.812], [0.12, 3.098, 3.281], [4.485, 10.411, 0.945], [2.756, 4.213, 5.695], [6.034, 4.134, 7.071], [8.219, 3.433, 1.372], [8.676, 2.375, 9.189], [9.51, 7.225, 6.805], [7.261, 10.092, 7.139], [2.959, 3.162, 1.402], [1.536, 0.715, 9.192], [8.739, 5.81, 9.608], [4.716, 9.804, 5.248]]}}, "structure_relaxed_by_dft": {"cubic_cell_side_angstrom": 10.907, "positions_angstrom": {"Hf": [[8.185, 1.11, 3.99], [6.993, 9.169, 2.889], [1.252, 6.565, 8.691], [1.971, 10.803, 3.758]], "N": [[1.541, 5.035, 10.024], [9.274, 4.014, 10.624], [5.128, 8.673, 6.991], [0.799, 7.635, 10.417], [4.971, 2.892, 8.413], [0.091, 10.621, 8.038], [9.118, 9.804, 0.036], [1.007, 10.415, 10.723], [10.32, 5.669, 8.061], [2.85, 8.831, 5.138], [1.324, 7.028, 2.489], [6.785, 4.846, 1.963], [9.451, 2.522, 5.108], [3.645, 0.701, 4.806], [6.734, 6.384, 9.93], [4.311, 4.091, 0.034], [4.387, 1.543, 1.614], [2.861, 10.797, 7.763], [9.304, 6.745, 0.536], [9.558, 4.809, 2.886], [0.952, 3.912, 1.561], [3.653, 6.01, 4.84], [4.573, 0.352, 9.987], [0.54, 10.751, 5.243], [2.359, 2.844, 7.316], [0.876, 4.329, 4.871], [8.616, 10.616, 5.532], [4.739, 3.244, 5.544], [8.726, 7.922, 8.816]], "O": [[0.272, 8.121, 7.652], [9.406, 5.532, 5.576], [2.728, 8.051, 8.109], [6.753, 7.602, 1.511], [1.564, 1.656, 2.871], [10.4, 2.509, 7.957], [7.289, 2.218, 10.822], [0.414, 9.923, 2.532], [3.813, 3.649, 3.175], [8.546, 7.983, 3.491], [2.587, 5.487, 7.425], [6.257, 0.098, 3.842], [6.672, 5.116, 5.211], [5.337, 8.491, 3.825], [6.426, 9.989, 1.107], [8.316, 0.696, 8.101], [10.32, 1.561, 10.412], [2.22, 2.428, 10.259], [5.246, 5.862, 7.523], [4.414, 6.341, 2.274], [6.964, 2.704, 3.597], [7.704, 8.124, 6.484], [3.656, 8.82, 10.762], [6.361, 9.229, 9.112], [8.718, 10.484, 2.779], [3.092, 9.576, 2.392], [5.763, 0.352, 6.626], [7.897, 3.851, 7.958], [9.414, 1.947, 2.312], [10.745, 7.835, 5.171]], "Sc": [[0.006, 6.105, 4.101], [1.762, 8.857, 0.889], [8.31, 4.221, 4.499], [3.791, 7.122, 6.626], [6.526, 7.403, 8.015], [0.372, 3.387, 10.573], [8.294, 6.442, 2.212], [10.448, 4.089, 6.678], [9.995, 9.414, 4.116]], "Zr": [[7.558, 8.52, 10.655], [0.404, 6.055, 0.9], [3.988, 1.607, 6.932], [1.499, 9.519, 6.725], [4.171, 9.505, 8.839], [10.206, 0.14, 1.099], [3.182, 7.534, 3.432], [5.552, 5.777, 0.644], [10.051, 0.857, 6.527], [10.454, 9.109, 9.492], [5.296, 2.193, 10.403], [4.937, 1.848, 3.694], [3.053, 3.991, 9.006], [5.175, 5.037, 3.834], [0.132, 3.079, 3.304], [4.503, 10.435, 0.94], [2.733, 4.233, 5.728], [6.047, 4.121, 7.082], [8.246, 3.454, 1.381], [8.706, 2.373, 9.192], [9.534, 7.236, 6.805], [7.304, 10.117, 7.164], [2.961, 3.152, 1.394], [1.422, 0.755, 9.176], [8.771, 5.851, 9.665], [4.738, 9.804, 5.275]]}}, "run_times": ["melt and quench on the learned potential PET-MAD-S 1.6 (with VASP's single points, to correct its pressure), 6 runs (96 to 101 atoms): 3,348 to 11,970 s each on 4 vCPUs (AMD EPYC, Intel Xeon).", "r²SCAN+rVV10 relaxation in VASP, 6 runs (96 to 101 atoms): 837 to 2,851 s each on 16 vCPUs (AMD EPYC, Intel Xeon).", "r²SCAN response to a field in VASP, 4 runs (98 to 101 atoms): 1,474 to 3,246 s each on 16 vCPUs (AMD EPYC, Intel Xeon).", "r²SCAN+rVV10 force constants in VASP, 4 runs (98 to 101 atoms): 669 to 1,084 s each on 16 vCPUs (AMD EPYC, Intel Xeon).", "r²SCAN+rVV10 elastic constants in VASP, 6 runs (96 to 101 atoms): 844 to 1,454 s each on 16 vCPUs (AMD EPYC).", "HSE06 levels in VASP, 4 runs (98 to 101 atoms): 324 to 378 s each on 16 vCPUs (AMD EPYC, Intel Xeon).", "r²SCAN optical spectrum in VASP, 4 runs (98 to 101 atoms): 1,070 to 1,193 s each on 16 vCPUs (AMD EPYC)."]}